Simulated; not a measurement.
{"formula": "Ta5Si3", "space_group": "I4/mcm", "property": "phonon-limited electrical resistivity", "method": {"name": "Harmonic phonons and their coupling to the electrons by linear response in r²SCAN, without spin–orbit coupling, and then the Boltzmann equation, whose result our own script scales to the converged plasma energy", "program": "dft", "known_error": "In our tests it gave 0.35 to 1.6 times the measured resistivities of 37 compounds, and typically 0.85 times."}, "notes": ["The mesh of phonons stands for a supercell 15 Å wide. The electrons' smearing of 0.4 eV, with which the phonons were calculated, can hide a weak charge-density wave. For the sums over the Fermi surface, the phonons and their coupling were interpolated onto a much denser mesh.", "The resistivity that is given without an axis is the inverse of the conductivity's mean over directions, the mean free path is a mean too, and the plasma energy a root mean square.", "Spin–orbit coupling is left out, which may matter with Ta.", "In our tests on 20 superconductors, λ in r²SCAN was typically 1.5 times the value inferred from experiment.", "The remaining notes are on the crystal's structure and ground state.", "A real form can lie above another if it is made at high pressure or temperature. DFT can also misrank two forms, as r²SCAN puts rutile above anatase, and hcp Co above bcc."], "caution": "The crystal's structure or ground state is in some doubt; see the notes after the results.", "structure": {"cell": {"a": 9.957, "c": 5.094}, "sites": [["Ta", "4b", 0, 0.5, 0.25], ["Ta", "16k", 0.0751, 0.2198, 0], ["Si", "4a", 0, 0, 0.25], ["Si", "8h", 0.1653, 0.6653, 0]], "relaxed_in": "r²SCAN", "starting_structure": "a measured one from the Crystallography Open Database"}, "values": {"resistivity_300K_microohm_cm": 74, "resistivity_by_axis_300K_microohm_cm": {"a": 87, "c": 57}, "resistivity_rise_300K_percent_per_K": 0.37, "resistivity_77K_microohm_cm": 12, "resistivity_of_8nm_wire_along_best_of_three_axes_300K_microohm_cm": 79, "current_weighted_mean_free_path_300K_nm": 4.5, "drude_lifetime_300K_fs": 11, "electronic_thermal_conductivity_by_wiedemann_franz_300K_W_per_m_K": 9.9, "plasma_energy_eV": 2.5, "plasma_energy_by_axis_eV": {"a": 2.3, "c": 2.8}, "root_mean_square_fermi_speed_1e6_m_per_s": 0.3, "states_of_both_spins_at_fermi_level_per_eV_per_atom": 0.41, "electron_phonon_coupling_lambda": 0.44, "transport_electron_phonon_coupling": 0.45, "phonon_energy_below_which_half_of_the_transport_coupling_lies_meV": 16, "phonon_energy_below_which_half_of_the_resistivity_at_77K_lies_meV": 14}, "measured": ["Measured: resistivity 108 μΩ cm."], "ground_state": {"method": "r²SCAN", "program": "dft", "energy_above_hull_meV_per_atom": 53, "magnetic_order": "none"}, "notes_on_the_results": {"notes": ["In μΩ cm, the resistivity is 1207 times the transport coupling, λ_tr, over the square of the plasma energy in eV, times 0.95 for how fully 300 K excites the phonons, and times 0.89 for the rest: the current favours the states that scatter least, and the bands change within kT of the Fermi level. The rise with temperature and the value at 77 K are by Ziman's formula, which at 77 K lay 10 to 80% above the full Boltzmann equation in our tests.", "The wire is a square one along c, the best of three directions at right angles, whose walls scatter every electron diffusely. Wires in other directions may differ: in our two tests on cubic metals, they gave up to 7% more in NiAl, and about twice as much in ReO₃.", "The mean free path isn't scaled to the converged plasma energy, and its convergence with the mesh for the Fermi surface wasn't checked. With an eighth of the points on the mesh for the Fermi surface, the resistivity comes out 2% lower, and changes by up to 3% along single directions, and the wire's differs by 2%. The density of states on the mesh for the Fermi surface is 3% above the converged one, so λ is probably about as much too high. The figure that is given for the states at the Fermi level is the converged one, and not the mesh's. The phonons' own mesh wasn't refined. The phonons were calculated directly at none of the wavevectors that would double the primitive cell, so an instability there could be missed.", "The remaining notes are on the crystal's structure and ground state.", "The crystal lies 53 meV per atom above another structure of this formula, a measured one (COD 1528331) in space group I4/mcm too but with its atoms arranged differently.", "Spin–orbit coupling takes the ground state's density of states at the Fermi level from 0.42 to 0.33 per eV per atom."]}, "run_times": {"this_property": ["r²SCAN single point, 2 runs (16 atoms): 5 s (45 k-points) and 39 s (360 k-points) on 4 vCPUs (Intel Xeon).", "r²SCAN relaxation (16 atoms, 160 k-points, 2 steps): 22 s on 4 vCPUs (Intel Xeon 6975P-C).", "r²SCAN DFPT electron–phonon coupling with its ground state, Boltzmann resistivity and Eliashberg equations (16 atoms, 6×6×6 k-mesh, 3×3×3 q-mesh, 16×16×16 fine k- and q-mesh): 19 min on 60 vCPUs (AMD EPYC).", "Together these used 19 vCPU-hours."]}}